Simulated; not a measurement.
{"formula": "PdSeICl", "space_group": "P-1", "property": "refractive index and optical absorption", "method": {"name": "r²SCAN+rVV10 by independent particles, moved to HSE06's gap, without excitons, local fields, phonons or spin–orbit coupling", "program": "dft", "known_error": "In our tests on 54 crystals with direct gaps over 1.2 eV, it missed the refractive index measured below the gap by 3% on average, while Abbe numbers were about a quarter too high, and absorption near the edge was often only half the measured."}, "notes": ["Local fields would lower the index and the absorption most for light polarised perpendicular to its layers. In our tests on four layered semiconductors, that index less the one within the layers was 0.2 to 0.6 too high, so a large birefringence may be half the real one, and a small one many times too small or of the wrong sign. If p, d or f levels of I form a band edge, spin–orbit coupling mixes them, which can brighten a weak or forbidden transition, though not one that parity forbids, and can shrink the spread between polarisations.", "The onsets share the error of HSE06's gap. We have no test on such crystals, and in our tests on nine compounds of Pd, Pt or Ir without moments, none an oxide, fluoride or chloride, HSE06 missed the measured gap by 0.3 eV on average, either way.", "Coordinates of k are in the reciprocal axes of the conventional cell."], "caution": "The crystal's structure or ground state is in some doubt; see the notes after the results.", "values": {"refractive_index_at_long_wavelengths": 2.99, "electronic_permittivity": 8.95, "refractive_index_at_589_nm": 4.42, "refractive_index_at_589_nm_by_polarisation": {"at 34° from b": 3.96, "at 41° from a": 4.04, "at 24° from c": 5.14}, "birefringence_at_long_wavelengths": 0.642, "birefringence_at_589_nm": 1.18, "abbe_number": null, "onset_of_direct_absorption_at_1_per_μm_eV": 1.86, "onset_above_band_gap_eV": 0.47, "onset_of_direct_absorption_at_10_per_μm_eV": 2.02, "direct_absorption_at_589_nm_per_μm": 18, "efficiency_of_an_ideal_solar_cell_0.5_μm_thick_by_direct_absorption_percent": 20.3}, "structure": {"cell": {"a": 4.111, "b": 6.599, "c": 8.778, "alpha": 113.87, "beta": 93.08, "gamma": 98.61}, "sites": [["Pd", "2i", 0.2385, 0.2525, 0.5038], ["Se", "2i", 0.3556, 0.6559, 0.6573], ["I", "2i", 0.2883, 0.2856, 0.0731], ["Cl", "2i", 0.1271, 0.8535, 0.3211]], "relaxed_in": "r²SCAN+rVV10", "starting_structure": "a calculated one, made by putting other elements into a structure from the Materials Project or the Crystallography Open Database and relaxing it with the learned potential PET-OMat"}, "ground_state": {"method": "r²SCAN+rVV10", "program": "dft", "energy_above_hull_meV_per_atom": 31, "magnetic_order": "none"}, "notes_on_the_results": {"notes": ["Every transition is moved up by 0.57 eV, which makes the least direct gap 1.55 eV, as in HSE06. The band gap in HSE06 is 1.39 eV, and without phonons nothing is absorbed between the two.", "The transition across r²SCAN+rVV10's least direct gap, at the zone-boundary point k = (0.5, −0.5, 0), is forbidden or nearly so: its Kane energy 2|p|²/m is under 0.01 eV. The first transition at that point whose mean Kane energy is 1 eV or more lies 0.52 eV higher.", "Direct absorption that is under 1 per μm, but can still matter in a thick piece, begins at the least direct gap of 1.55 eV.", "Some polarisation reaches 1 per μm at 1.71 eV, and at 1.90 eV all of them do, a spread of 0.20 eV. The first polarisation lies at 45° from a and the last at 10° from b, 74° apart.", "Up to 9 eV, the mean ε₂, smoothed by 0.1 eV, has a peak of 13 at 3.1 eV.", "Light of 589 nm lies above the direct gap, so the index there is the real part of a complex one, which we haven't tested and which can change fast with the wavelength. The mean index doesn't rise from 656 nm to 486, where it is 3.99 and 3.38, so it has no Abbe number.", "Sunlight (AM1.5G) offers 33.3 mA/cm² above the band gap of 1.39 eV, of which a film 500 nm thick on a mirror, with no reflection at its front, absorbs 20.4 by direct transitions. With only the radiative loss of a perfect absorber with that gap, a film's efficiency would be 20.3%.", "The remaining notes are on the crystal's structure and ground state.", "The crystal's relaxation moved far from the starting structure.", "In our tests on compounds of Rh, Ir, Pd, Pt or Au with oxygen or a halogen, so narrow a gap in r²SCAN+rVV10 was typically 45 to 65% narrower than HSE06's, which may itself be too wide."]}, "run_times": {"this_property": ["HSE06 single point with band energies (8 atoms, 72 k-points, bands at 10 k-points): 24 s on 16 vCPUs (AMD EPYC).", "r²SCAN+rVV10 single point with independent-particle optics (8 atoms, 160 k-points, 80-point k-mesh for the optics, 107 bands, k·p interpolation between the k-points): 41 s on 16 vCPUs (Intel Xeon).", "r²SCAN+rVV10 single point with independent-particle optics (8 atoms, 160 k-points, 1 k-point for the optics, 23 empty bands): 16 s on 16 vCPUs (Intel Xeon).", "Together these used 22 vCPU-minutes."]}}